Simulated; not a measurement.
{"material": "amorphous Ga₀.₇Mg₀.₃O₁.₁₆N₀.₁₃ on Si", "family": "amorphous insulators on silicon, germanium and other cubic channels", "design": {"channel": "Si", "host": "Ga", "guest": "Mg", "share": 0.3, "nitrogen": 0.1}, "what": "one cell of amorphous Ga₀.₇Mg₀.₃O₁.₁₆N₀.₁₃", "formula": "Ga39Mg17N7O65", "method": "Quenched from the melt with the learned potential PET-MAD, which also gave the vibrations, and relaxed with its cell in r²SCAN (our DFT code). The gap with vibrations is from one snapshot, so its difference from the gap at rest is noisy. A gap is at Γ. It passes over one filled level for every 20 anions, and up to as many empty ones that are spread over fewer than ten atoms. The optical permittivity is from r²SCAN in VASP.", "check_against_measurements": {"summary": "This method failed its check, against internal photoemission from one group on 12 channels and photoemission from seven groups on silicon. Between channels, a change in the insulator's conduction edge over the channel's valence edge was 0.68 eV off (root mean square), where 0.5 was allowed and predicting no change gives 0.70. A change of insulator was 0.69 eV off for electrons, against 0.64, and 0.87 for holes, against 0.92. Without silica, both were about twice as far off as predicting no change. Against internal photoemission, the conduction edges of insulators other than silica lay 0.5 eV too low on silicon, on average, and 0.5 eV too high on germanium. Barriers for holes were 0.7 eV too high on average, and Al₂O₃'s and HfO₂'s on silicon 0.9 to 2.3 eV too high. Nine of the alloy channels weren't compared, SiGe among them. The channel's gap, which the barrier for electrons subtracts, is unchecked, as are the density, the permittivity and the bonds.", "properties": {}}, "caveats": ["By our own rule, a cell is partly crystallised if its cations' strongest Bragg peak is over half a perfect crystal's. Glassy ones have 0.15 to 0.4 of it, and some lie between.", "The hybrid's gaps of these glasses can miss those of real films by about 2 eV either way. Silica's is 9.9 eV against a measured 8.9 (Afanas'ev and Stesmans, 2000)."], "quench_ps": 15.3, "partly_crystallised": false, "density_g_cm3": 4.58, "optical_permittivity_zz": 3.497, "gap_ev": {"r2scan": 2.668, "hse06": 3.706, "dielectric_dependent_pbe0": 4.769, "dielectric_dependent_pbe0_with_vibrations": 4.534}, "cations": {"Ga": {"anions_around": 4.205, "median_bond_angstrom": 1.892}, "Mg": {"anions_around": 4.824, "median_bond_angstrom": 2.041}}, "largest_force_left_ev_angstrom": 0.014, "structure_from_learned_potential": {"lattice_angstrom": [[11.599, 0.0, 0.0], [0.0, 11.599, 0.0], [0.0, 0.0, 11.599]], "sites_fractional": [["O", 0.4851, 0.9245, 0.8563], ["O", 0.2675, 0.0179, 0.3222], ["O", 0.3148, 0.7322, 0.4285], ["O", 0.325, 0.7088, 0.8175], ["Ga", 0.27, 0.4438, 0.0507], ["O", 0.1106, 0.2435, 0.9258], ["Mg", 0.3578, 0.0249, 0.9381], ["Ga", 0.6297, 0.6454, 0.6353], ["Ga", 0.8124, 0.2066, 0.4431], ["O", 0.9198, 0.8942, 0.6204], ["O", 0.8891, 0.9339, 0.2461], ["O", 0.3316, 0.87, 0.6308], ["Mg", 0.3735, 0.5701, 0.709], ["Ga", 0.984, 0.8028, 0.2574], ["O", 0.3229, 0.1269, 0.8074], ["Ga", 0.4184, 0.824, 0.7591], ["O", 0.9407, 0.6747, 0.1723], ["O", 0.448, 0.8711, 0.2066], ["O", 0.2369, 0.2879, 0.3888], ["Ga", 0.9964, 0.2474, 0.6438], ["O", 0.0087, 0.4176, 0.2999], ["Mg", 0.1891, 0.094, 0.715], ["O", 0.6452, 0.0178, 0.2431], ["Ga", 0.0984, 0.9283, 0.9237], ["O", 0.4951, 0.728, 0.6507], ["Ga", 0.165, 0.3659, 0.8217], ["Ga", 0.7794, 0.2446, 0.7339], ["O", 0.1869, 0.0165, 0.024], ["Mg", 0.163, 0.7863, 0.3904], ["N", 0.7816, 0.4068, 0.7724], ["O", 0.762, 0.7172, 0.5643], ["Ga", 0.5846, 0.047, 0.5177], ["Ga", 0.8923, 0.4557, 0.8934], ["O", 0.6659, 0.5037, 0.5677], ["O", 0.6103, 0.7313, 0.9974], ["Mg", 0.5244, 0.7362, 0.27], ["O", 0.2171, 0.5152, 0.7282], ["Ga", 0.7128, 0.3743, 0.0681], ["Ga", 0.1691, 0.4119, 0.3036], ["O", 0.3894, 0.517, 0.5491], ["O", 0.8169, 0.0971, 0.0895], ["O", 0.6745, 0.9918, 0.9616], ["O", 0.1053, 0.768, 0.9409], ["Ga", 0.6278, 0.9979, 0.8014], ["O", 0.5387, 0.2383, 0.8348], ["Ga", 0.8955, 0.1154, 0.2376], ["Mg", 0.9744, 0.5524, 0.3991], ["O", 0.9496, 0.536, 0.5804], ["O", 0.3375, 0.8559, 0.0186], ["Ga", 0.4444, 0.7933, 0.5063], ["O", 0.2236, 0.5853, 0.0022], ["Ga", 0.7392, 0.7312, 0.8945], ["O", 0.1527, 0.908, 0.5074], ["Ga", 0.1091, 0.4894, 0.6139], ["O", 0.4599, 0.1591, 0.2881], ["Ga", 0.3, 0.9884, 0.482], ["Ga", 0.2683, 0.2732, 0.5517], ["Mg", 0.0056, 0.9971, 0.5066], ["O", 0.7089, 0.9427, 0.4789], ["O", 0.7976, 0.2411, 0.2871], ["O", 0.1464, 0.5244, 0.4599], ["N", 0.7055, 0.7554, 0.278], ["N", 0.4634, 0.9528, 0.451], ["O", 0.0345, 0.0958, 0.637], ["Ga", 0.3009, 0.575, 0.4408], ["Ga", 0.7649, 0.8735, 0.6119], ["O", 0.4988, 0.4703, 0.757], ["O", 0.6212, 0.2511, 0.1262], ["Ga", 0.4484, 0.4673, 0.2473], ["Mg", 0.9212, 0.032, 0.7453], ["O", 0.2821, 0.1887, 0.1444], ["N", 0.851, 0.2896, 0.5764], ["O", 0.5466, 0.6869, 0.4361], ["Mg", 0.446, 0.2211, 0.1159], ["Mg", 0.5127, 0.8774, 0.0324], ["O", 0.6735, 0.6351, 0.7845], ["Ga", 0.8302, 0.9679, 0.9964], ["Ga", 0.2984, 0.1705, 0.2995], ["Ga", 0.1552, 0.173, 0.0592], ["N", 0.1398, 0.3239, 0.6506], ["O", 0.8093, 0.5599, 0.3658], ["O", 0.1492, 0.386, 0.1381], ["O", 0.5392, 0.0528, 0.6706], ["Mg", 0.516, 0.4095, 0.5256], ["O", 0.2635, 0.115, 0.5641], ["O", 0.8561, 0.6097, 0.9191], ["Ga", 0.1742, 0.8395, 0.6565], ["Ga", 0.5858, 0.5853, 0.0559], ["O", 0.4832, 0.0634, 0.0576], ["Ga", 0.7423, 0.9077, 0.311], ["Ga", 0.9833, 0.3573, 0.1533], ["O", 0.9245, 0.0974, 0.4], ["O", 0.4203, 0.2808, 0.5991], ["O", 0.1521, 0.9417, 0.7759], ["Mg", 0.1304, 0.6247, 0.8217], ["O", 0.0929, 0.7083, 0.6717], ["N", 0.5945, 0.4461, 0.9683], ["O", 0.5331, 0.3935, 0.3535], ["O", 0.0168, 0.1904, 0.1498], ["O", 0.7073, 0.8607, 0.7595], ["O", 0.298, 0.5097, 0.2952], ["O", 0.1359, 0.8287, 0.231], ["O", 0.8462, 0.8169, 0.9804], ["O", 0.9986, 0.7319, 0.4073], ["Ga", 0.8146, 0.4486, 0.6105], ["Ga", 0.4454, 0.1765, 0.7211], ["Ga", 0.7965, 0.6295, 0.2187], ["O", 0.9608, 0.0152, 0.9136], ["Ga", 0.7052, 0.6666, 0.4179], ["O", 0.0435, 0.4735, 0.8491], ["O", 0.3072, 0.3752, 0.9069], ["O", 0.4034, 0.3874, 0.1174], ["O", 0.928, 0.2207, 0.7919], ["N", 0.8734, 0.3577, 0.029], ["O", 0.754, 0.088, 0.7433], ["O", 0.4855, 0.6055, 0.1765], ["Ga", 0.6444, 0.0933, 0.0897], ["Ga", 0.6474, 0.4822, 0.818], ["O", 0.6505, 0.1802, 0.4643], ["Mg", 0.9633, 0.7, 0.0099], ["Ga", 0.4859, 0.9981, 0.29], ["Mg", 0.6158, 0.2498, 0.308], ["Ga", 0.4672, 0.3709, 0.8836], ["Ga", 0.2709, 0.7281, 0.9705], ["Mg", 0.2665, 0.9166, 0.1692], ["Mg", 0.9429, 0.2003, 0.959], ["Mg", 0.9514, 0.7206, 0.5784], ["O", 0.7126, 0.5236, 0.1407]]}, "structure_after_r2scan": {"lattice_angstrom": [[11.547, 0.06, 0.061], [0.06, 11.704, 0.182], [0.061, 0.182, 11.461]], "sites_fractional": [["O", 0.4844, 0.9236, 0.8556], ["O", 0.2713, 0.0151, 0.3216], ["O", 0.3133, 0.7356, 0.4275], ["O", 0.3241, 0.7093, 0.8165], ["Ga", 0.268, 0.4406, 0.0483], ["O", 0.1099, 0.2393, 0.9247], ["Mg", 0.3574, 0.0246, 0.9371], ["Ga", 0.6299, 0.6451, 0.6357], ["Ga", 0.8116, 0.209, 0.4418], ["O", 0.9207, 0.8944, 0.6244], ["O", 0.8872, 0.9339, 0.2377], ["O", 0.3295, 0.8713, 0.6309], ["Mg", 0.3743, 0.5749, 0.7049], ["Ga", 0.9824, 0.8022, 0.2562], ["O", 0.3246, 0.1292, 0.8051], ["Ga", 0.4189, 0.8246, 0.7592], ["O", 0.9456, 0.6717, 0.1761], ["O", 0.4512, 0.8715, 0.2059], ["O", 0.2352, 0.2879, 0.3874], ["Ga", 0.9946, 0.2472, 0.6454], ["O", 0.0055, 0.4153, 0.3048], ["Mg", 0.1899, 0.0951, 0.7146], ["O", 0.6435, 0.0182, 0.2423], ["Ga", 0.1001, 0.9283, 0.9301], ["O", 0.4966, 0.7306, 0.651], ["Ga", 0.1668, 0.3596, 0.8204], ["Ga", 0.7763, 0.2455, 0.738], ["O", 0.1903, 0.0153, 0.0272], ["Mg", 0.1604, 0.7941, 0.3939], ["N", 0.7828, 0.4068, 0.7726], ["O", 0.7646, 0.7177, 0.5651], ["Ga", 0.5853, 0.0437, 0.5147], ["Ga", 0.8937, 0.4564, 0.8921], ["O", 0.667, 0.5077, 0.5653], ["O", 0.6103, 0.73, 0.995], ["Mg", 0.5284, 0.7347, 0.2664], ["O", 0.2207, 0.5134, 0.7232], ["Ga", 0.7126, 0.3741, 0.0708], ["Ga", 0.1669, 0.4139, 0.3034], ["O", 0.3928, 0.5251, 0.5443], ["O", 0.8137, 0.0998, 0.0846], ["O", 0.6711, 0.9841, 0.9683], ["O", 0.1066, 0.77, 0.9474], ["Ga", 0.6287, 0.9954, 0.8034], ["O", 0.5438, 0.2429, 0.8285], ["Ga", 0.8904, 0.1157, 0.2349], ["Mg", 0.976, 0.5552, 0.3981], ["O", 0.9508, 0.5357, 0.5822], ["O", 0.3384, 0.8508, 0.019], ["Ga", 0.4451, 0.7927, 0.503], ["O", 0.2232, 0.5817, 0.9937], ["Ga", 0.7418, 0.7326, 0.8925], ["O", 0.1505, 0.9112, 0.5107], ["Ga", 0.1089, 0.486, 0.6146], ["O", 0.4572, 0.1592, 0.2885], ["Ga", 0.3015, 0.9864, 0.4868], ["Ga", 0.2682, 0.2728, 0.5503], ["Mg", 0.0039, 0.9995, 0.5091], ["O", 0.7103, 0.9398, 0.4763], ["O", 0.7971, 0.2451, 0.2824], ["O", 0.1457, 0.5246, 0.4579], ["N", 0.7095, 0.7553, 0.2746], ["N", 0.4649, 0.9521, 0.4514], ["O", 0.0336, 0.0968, 0.6371], ["Ga", 0.2984, 0.5791, 0.4365], ["Ga", 0.7668, 0.8711, 0.6117], ["O", 0.5015, 0.4761, 0.7546], ["O", 0.6185, 0.2495, 0.1239], ["Ga", 0.4461, 0.4675, 0.2463], ["Mg", 0.9203, 0.0323, 0.7503], ["O", 0.278, 0.1939, 0.1451], ["N", 0.8482, 0.29, 0.5757], ["O", 0.5492, 0.6889, 0.4353], ["Mg", 0.4427, 0.2229, 0.1153], ["Mg", 0.515, 0.8747, 0.0306], ["O", 0.6769, 0.6357, 0.7851], ["Ga", 0.8292, 0.9636, 0.0053], ["Ga", 0.2949, 0.1691, 0.3013], ["Ga", 0.154, 0.1681, 0.0601], ["N", 0.1393, 0.3218, 0.6507], ["O", 0.8107, 0.5593, 0.3672], ["O", 0.1441, 0.3909, 0.1382], ["O", 0.5411, 0.0537, 0.6698], ["Mg", 0.5165, 0.415, 0.5244], ["O", 0.2671, 0.1157, 0.5619], ["O", 0.8625, 0.6111, 0.9156], ["Ga", 0.1715, 0.8411, 0.6628], ["Ga", 0.5859, 0.5841, 0.0538], ["O", 0.4786, 0.0674, 0.0561], ["Ga", 0.7408, 0.906, 0.3085], ["Ga", 0.9802, 0.3559, 0.1574], ["O", 0.9183, 0.0945, 0.3984], ["O", 0.4196, 0.286, 0.5979], ["O", 0.1556, 0.9438, 0.7803], ["Mg", 0.1363, 0.6171, 0.824], ["O", 0.0928, 0.71, 0.6782], ["N", 0.5927, 0.4458, 0.9697], ["O", 0.5336, 0.3926, 0.3524], ["O", 0.0147, 0.1889, 0.1498], ["O", 0.7096, 0.86, 0.7625], ["O", 0.2955, 0.5117, 0.2925], ["O", 0.1347, 0.8314, 0.2306], ["O", 0.8446, 0.8142, 0.985], ["O", 0.9976, 0.7342, 0.4099], ["Ga", 0.8151, 0.4483, 0.6079], ["Ga", 0.4493, 0.1787, 0.7189], ["Ga", 0.7974, 0.6279, 0.2164], ["O", 0.9611, 0.0119, 0.9207], ["Ga", 0.7089, 0.6672, 0.4191], ["O", 0.0456, 0.4684, 0.8447], ["O", 0.3085, 0.3701, 0.9068], ["O", 0.4016, 0.3882, 0.1187], ["O", 0.9255, 0.2174, 0.7948], ["N", 0.8732, 0.3582, 0.0304], ["O", 0.753, 0.0893, 0.752], ["O", 0.4856, 0.6063, 0.1763], ["Ga", 0.6403, 0.0935, 0.0872], ["Ga", 0.65, 0.4843, 0.8188], ["O", 0.6512, 0.1774, 0.463], ["Mg", 0.9645, 0.6987, 0.0103], ["Ga", 0.4821, 0.9983, 0.2881], ["Mg", 0.6119, 0.2482, 0.3068], ["Ga", 0.4693, 0.3722, 0.8804], ["Ga", 0.2692, 0.727, 0.9715], ["Mg", 0.2697, 0.9133, 0.1694], ["Mg", 0.9395, 0.1994, 0.9644], ["Mg", 0.9531, 0.7189, 0.5824], ["O", 0.7151, 0.5244, 0.1383]]}, "run_times": ["r²SCAN and HSE06 on the channel's crystal in our DFT code (8 atoms): 26 s on 16 vCPUs (Intel Xeon).", "melt, quench and vibrations of the glass with PET-MAD, 6 runs (128 atoms): 2,929 to 4,520 s each on 4 vCPUs (AMD EPYC).", "r²SCAN relaxation of the glass in our DFT code, 6 runs (128 atoms): 107 to 373 s each on 16 vCPUs (AMD EPYC, Intel Xeon).", "levels of the glass in our DFT code, once with HSE06 and twice with dielectric-dependent PBE0, 6 runs (128 atoms): 424 to 734 s each on 16 vCPUs (AMD EPYC, Intel Xeon).", "melt and quench of the insulator on the channel with PET-MAD, 10 runs (247 atoms): 825 to 1,395 s each on 16 vCPUs (AMD EPYC, Intel Xeon).", "r²SCAN relaxation of the stack in our DFT code, 10 runs (247 atoms): 130 to 752 s each on 16 vCPUs (AMD EPYC, Intel Xeon)."]}